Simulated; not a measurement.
{"material": "bilayer LiBiO₂", "family": "bilayers of layered halides, oxides and other crystals", "design": {"layer": "LiBiO2"}, "method": "The DFT code. r²SCAN+rVV10 with PAW at 500 eV (700 eV for the lattice) and 0.1 eV of Gaussian smearing, on two layers in about 14 Å or more of vacuum. The lattice and atoms are relaxed, and again with the layers pressed up to 1.2 Å closer, and the lower minimum is kept. Then one layer is moved in steps of 0.1 to 0.25 Å, and the planes of atoms are nudged. Band gaps are found on a k-mesh, where any spin–orbit shift is r²SCAN's, and any shift to HSE06 is interpolated from a mesh that may be coarser.", "check_against_measurements": {"summary": "The gap was compared with those of 43 bulk crystals (Crystallography Open Database), 36 of them with halogens outermost. On the 40 that gave a value it was 0.02 Å too wide on average, and 0.11 Å off in a change between two of them, against 1.0 Å for predicting none. Only three had gaps under 2 Å, which came out about 0.16 Å too narrow, and without them the error is 0.09 Å against 0.46. All but one had at most 8 atoms in a layer's cell, as only half of the list does. The comparison leaves out hydroxides, which are unchecked, and five layers with pnictogens outermost that had been compared earlier, one of which was 1.1 Å wider than its bulk crystal. The stiffnesses were compared with 13 crystals' each, nearly all from a bulk crystal's elastic constants or vibrations, which needn't be a bilayer's. A change in the shear stiffness was off by a factor of 2.3, against 2.7 for predicting none, and one in the normal stiffness by a factor of 2.6, which is no better than predicting none. Without that same pnictogen the factors are 1.5 and 1.9. The work of separation is unchecked.", "properties": {"gap between the layers": {"bar": "met", "least_change_taken_as_resolved": "0.35 Å"}}, "failed": {"normal stiffness": "an error in a change of 0.96 in the logarithm, against a bar of 0.25 and 0.88 for predicting no change"}}, "no_result": "The stack is not at a minimum: its energy falls as some of its planes move.", "run_times": ["r²SCAN+rVV10 relaxation of the lattice in the DFT code, 2 runs (32 atoms): 636 to 741 s each on 16 vCPUs (AMD EPYC, Intel Xeon).", "r²SCAN+rVV10 relaxation, 3 runs (16 to 32 atoms): 41 to 169 s each on 16 vCPUs (AMD EPYC).", "r²SCAN+rVV10 single points, 16 runs (32 atoms): 77 to 378 s each on 16 vCPUs (AMD EPYC)."]}